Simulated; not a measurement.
{"material": "amorphous Hf₄₉Zr₂₉Al₂₂ oxide", "nominal_atomic_percent": {"Al": 7.61, "Hf": 16.96, "O": 65.4, "Zr": 10.03}, "how_its_cells_were_made": "The learned potential PET-MAD-S 1.6 cooled 6 melts of about 100 atoms (starting temperature 4100 to 4500 K) at 91 to 99 K/ps, with its pressure corrected to DFT's, to 45% of their starting temperature, and then to 300 K in a few ps. VASP, in r²SCAN+rVV10 without spin, then relaxed each glass's atoms and volume at 0 K. Springs kept the hot anions from pairing. So fast a quench leaves more disorder than a real glass has, and the composition may really crystallise or unmix.", "cell": "Number 3 of 6. One cell's values scatter about the glass's.", "atoms_in_the_cell": {"Al": 8, "Hf": 17, "O": 66, "Zr": 10}, "structure": {"method": "A learned potential's quench, last relaxed in r²SCAN+rVV10 by our DFT code.", "cubic_cell_side_angstrom": 10.786, "positions_angstrom": {"Al": [[0.04, 4.66, 5.11], [3.28, 3.14, 9.98], [1.14, 6.31, 7.38], [10.04, 1.22, 8.56], [7.86, 9.62, 8.64], [1.77, 2.24, 3.3], [8.21, 3.76, 6.78], [3.43, 6.12, 8.67]], "Hf": [[8.97, 6.43, 1.14], [4.94, 3.36, 7.5], [1.13, 6.59, 0.05], [2.12, 0.52, 8.75], [6.38, 9.76, 1.13], [0.66, 10.35, 0.77], [5.65, 2.15, 1.23], [6.3, 9.27, 5.13], [5.47, 0.35, 8.98], [3.44, 5.13, 1.93], [6.59, 6.88, 2.97], [0.53, 0.03, 5.69], [8.89, 6.6, 8.44], [7.89, 0.82, 6.49], [3.29, 8.75, 0.48], [3.34, 10.18, 3.45], [8.34, 3.74, 9.86]], "O": [[4.02, 2.62, 5.8], [7.32, 7.75, 1.0], [9.7, 4.5, 0.47], [2.55, 7.07, 1.7], [0.65, 1.36, 7.4], [2.62, 10.62, 10.65], [0.1, 9.01, 4.74], [9.78, 10.36, 1.86], [0.93, 3.42, 4.29], [7.75, 5.16, 2.14], [4.33, 1.09, 2.9], [5.3, 8.24, 6.7], [3.75, 4.36, 8.85], [5.19, 8.79, 10.42], [7.55, 7.96, 8.99], [7.07, 0.73, 1.9], [5.11, 0.54, 0.24], [6.08, 2.98, 3.08], [6.7, 2.84, 10.47], [2.72, 7.15, 7.31], [7.25, 2.72, 5.49], [5.5, 7.49, 4.51], [1.73, 4.67, 0.86], [5.23, 6.41, 8.46], [1.84, 0.76, 4.31], [7.64, 5.67, 10.13], [3.17, 3.42, 3.23], [1.69, 9.92, 7.12], [1.29, 4.88, 6.35], [1.83, 9.47, 2.28], [4.27, 5.05, 6.34], [1.49, 5.78, 8.99], [8.57, 7.15, 3.45], [1.68, 2.5, 9.84], [8.74, 2.27, 7.66], [9.0, 2.45, 2.88], [7.93, 6.74, 6.55], [6.81, 9.11, 3.1], [9.16, 4.38, 5.37], [3.87, 10.16, 8.26], [4.48, 9.27, 2.04], [9.16, 10.56, 7.9], [5.2, 6.11, 1.51], [3.42, 6.9, 10.26], [0.28, 0.17, 9.69], [9.75, 2.28, 10.03], [6.64, 4.42, 7.38], [4.52, 10.44, 5.19], [9.54, 0.79, 5.15], [7.23, 10.44, 10.03], [6.54, 5.34, 4.48], [1.06, 1.67, 1.77], [8.24, 9.27, 5.58], [4.1, 3.45, 0.72], [9.98, 6.92, 10.14], [2.83, 5.88, 3.81], [0.17, 6.32, 4.51], [2.74, 8.6, 4.65], [6.91, 0.45, 4.65], [6.67, 10.18, 7.44], [1.24, 8.56, 10.69], [6.1, 1.71, 7.58], [9.1, 4.64, 8.16], [0.01, 6.87, 1.85], [10.42, 7.16, 7.18], [3.93, 1.87, 8.89]], "Zr": [[9.37, 7.65, 5.23], [8.66, 0.55, 3.17], [0.39, 3.08, 0.47], [2.87, 4.34, 5.09], [3.43, 8.93, 6.61], [5.34, 1.74, 4.52], [1.4, 7.52, 3.41], [5.94, 6.29, 6.31], [7.81, 3.91, 3.73], [5.92, 6.89, 10.26]]}}, "density": {"method": "The volume that VASP's r²SCAN+rVV10 gave after the learned potential's quench.", "known_error": "It was 4% from the measured density (root mean square) in 45 oxide glasses and dense films.", "g_per_cm3": 6.91}, "thermal_conductivity": {"method": "Calculated by the harmonic theory of Allen and Feldman, in r²SCAN+rVV10 without spin, by our plane-wave PAW DFT code. That relaxed the cell's atoms again at its volume, to 0.003 eV/Å, and found its force constants by perturbation theory, at 500 eV and Γ. They were interpolated to 4×4×4 wavevectors, with the long-ranged forces of the Born charges. A mode's diffusivity sums its couplings to the others by the heat flux, and we gave that sum's delta function a Gaussian's standard deviation of 1.2 meV, which is four spacings of the lower half of the modes. The modes have Bose–Einstein statistics, and the structure is frozen at every temperature. Anharmonicity, the long free paths of sound waves, any electrons' heat and a film's interfaces are left out.", "known_error": "It usually reads low, and it failed its check on films. For about 55 bulk oxide glasses at room temperature, it gave a median 0.8 of the measured value, and 0.65 to 1.1 for eight in ten. About a quarter of those were measured as diffusivities, which we multiplied by our own heat capacities. For 19 oxide and nitride films the median was 0.8 too, but that range was 0.5 to 1.6, and it predicted the changes between one laboratory's films no better than assuming none. In–Zn and In–Ga–Zn oxides read 0.45 to 0.75, and no oxide of Hf or Zr could be checked. Other temperatures are nearly unchecked, and the cold values can be much lower still, as Si₃N₄'s was at 100 K.", "at_300_k_w_per_m_k": 0.841, "along_x_y_and_z_at_300_k_w_per_m_k": [0.864, 0.817, 0.843], "by_temperature_w_per_m_k": {"100 K": 0.387, "150 K": 0.552, "200 K": 0.68, "250 K": 0.773, "300 K": 0.841, "400 K": 0.927, "500 K": 0.976, "600 K": 1.0}}, "dielectric_response": {"method": "Perturbation theory in r²SCAN+rVV10 by our DFT code, on a shifted 2×2×2 mesh, with the ions' part from the harmonic modes at Γ. One soft mode can dominate that part in a cell.", "known_error": "These weren't themselves checked against measurements. In 356 oxide cells both constants were a median 2% above those of a method in VASP, whose static constant erred by about 25% against measured oxides. That one was 1.6 to 1.8 times too high for five of nine films with much La or Zr, and only 0.4 to 0.6 of the four highest measured constants, those of Nb₂O₅, SrTa₂O₆, LaLuO₃ and a bismuth borate.", "electronic_dielectric_constant": 4.06, "static_dielectric_constant": 16.7, "mean_born_charges_e": {"Al": 2.95, "Hf": 4.83, "O": -2.37, "Zr": 5.04}}, "run_times": ["r²SCAN+rVV10 relaxation, perturbation theory with a field and Allen–Feldman sums in our DFT code (101 atoms): 709 s on 16 vCPUs (AMD EPYC)."]}